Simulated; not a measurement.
{"formula": "GeTeCl", "space_group": "P-1", "property": "relaxed structure and formation energy", "method": {"name": "r²SCAN+rVV10", "program": "dft", "known_error": "On crystals of molecules or chains in our tests, it missed measured formation enthalpies by 0.07 eV per atom and volumes by 3% on average. Its competing phases and elements may have used any of our builds. Put on one zero, their energies agreed within 0.13 meV per atom in nine of ten, but about one magnetic run in fifty ended in another state."}, "notes": ["A learned potential took the relaxation's first steps, and DFT finished it. No distortion of lower symmetry was looked for, except any that an order of spins or orbitals brings, so the crystal may be unstable against one.", "The values with spin–orbit coupling rest on a further run, with no atom moved. All the others leave it out.", "The hull is built from a list of measured and predicted phases of these elements, in the same method. Most of those were relaxed by a learned potential and then loosely by DFT, which in a few left the potential's cell as it was.", "The formation energy is relative to diamond Ge, trigonal Te and Cl₂ molecules.", "Our list of phases has no other structure of this formula, so none was compared."], "caution": "Some of these results are doubtful; see the notes after them.", "values": {"formation_energy_eV_per_atom": -0.456, "energy_above_hull_meV_per_atom": 60, "cohesive_energy_eV_per_atom": 3.08, "band_gap_eV": 0.26, "gap_is_direct": false, "least_direct_gap_eV": 0.71, "density_g_per_cm3": 4.58, "volume_Å3_per_atom": 28.51, "magnetic_order": "none", "formation_energy_with_spin_orbit_eV_per_atom": -0.453, "band_gap_with_spin_orbit_eV": 0.21, "least_direct_gap_with_spin_orbit_eV": 0.68, "dimensions_of_bonding": 1, "is_polar": false, "nearest_neighbours_Å": {"Ge–Cl": 2.28, "Te–Te": 2.75}, "neighbours": {"Ge": "1 Cl at 2.28 Å, 2 Te at 2.78 and 2.87 Å and 1 Ge at 2.85 Å [GeClTe₂, with angles of 93, 95 and 96°]", "Te": "1 Te at 2.75 Å and 2 Ge at 2.78 and 2.87 Å", "Cl": "1 Ge at 2.28 Å"}, "lowest_mixture_of_other_formulas": [{"formula": "GeTe", "space_group": "R-3m", "share_of_atoms": 0.5, "formation_energy_eV_per_atom": -0.069, "structure_is_from": "Alexandria"}, {"formula": "GeCl4", "space_group": "P2_1/c", "share_of_atoms": 0.417, "formation_energy_eV_per_atom": -1.155, "structure_is_from": "the Materials Project"}, {"formula": "Te", "share_of_atoms": 0.083}], "energy_above_that_mixture_meV_per_atom": 60}, "structure": {"cell": {"a": 5.351, "b": 5.762, "c": 6.438, "alpha": 103.23, "beta": 108.73, "gamma": 104.73}, "sites": [["Ge", "2i", 0.1039, 0.0308, 0.3261], ["Te", "2i", 0.4085, 0.1976, 0.0612], ["Cl", "2i", 0.1994, 0.6642, 0.3085]], "relaxed_in": "r²SCAN+rVV10", "before_relaxation": {"source": "a calculated one from the Alexandria database", "space_group": "P-1", "cell": {"a": 5.363, "b": 6.016, "c": 6.671, "alpha": 100.41, "beta": 108.46, "gamma": 100.69}, "sites": [["Ge", "2i", 0.0931, 0.0169, 0.3113], ["Te", "2i", 0.3944, 0.1868, 0.0525], ["Cl", "2i", 0.2271, 0.677, 0.3175]]}}, "notes_on_the_results": {"notes": ["With a gap as narrow as this crystal's, r²SCAN+rVV10 can put the wrong valley lowest, as it does in Ge.", "Through its 2 Te and 1 Cl, Ge shares an edge with 1 Ge.", "The strongest bonds, judged by their lengths, form chains, and the shortest contact between those is Ge–Ge at 2.85 Å.", "No moments survive from a start with parallel spins.", "The band gap is indirect, from the zone-boundary point k = (0.5, −0.5, 0) to the zone-boundary point k = (0, 0.5, −0.5). The least direct gap lies at a point near k = (−0.19, 0.43, 0.37). Here k is in the reciprocal axes of the conventional cell.", "In r²SCAN+rVV10, a gap as narrow as this crystal's is often half the real one, or less."]}, "run_times": {"relaxation_and_ground_state": ["The learned potential PET-MAD, first guess at the structure, which DFT may not use (6 atoms): 13 s on 4 vCPUs (AMD EPYC).", "r²SCAN+rVV10 single point, 2 runs (6 atoms): 11 s (80 k-points) and 13 s (60 k-points, spin-polarised) on 4 vCPUs (Intel Xeon).", "r²SCAN+rVV10 relaxation, 3 runs (6 atoms): from 16 s (120 k-points, 8 steps) to 18 s (245 k-points, 8 steps) on 16 vCPUs (Intel Xeon), summing to 52 s.", "r²SCAN+rVV10 single point with band energies, 2 runs (6 atoms, 144 k-points): 12 s (bands at 388 k-points) and 13 s (bands at 89 k-points) on 16 vCPUs (Intel Xeon).", "r²SCAN+rVV10 single point with band energies, 3 runs (6 atoms, 144 k-points, bands at 45 k-points): 17 to 26 s each on 4 vCPUs (Intel Xeon), summing to 64 s.", "r²SCAN+rVV10+SOC single point with band energies (6 atoms, 80 k-points, bands at 14 k-points): 15 s on 16 vCPUs (Intel Xeon).", "Together these used 31 vCPU-minutes."]}}